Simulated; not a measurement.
{"formula": "ZrTiO4", "space_group": "P2/c", "property": "elastic stiffness", "method": {"name": "r²SCAN, from the stresses under strains of about 1% with the atoms relaxed, at 0 K", "program": "dft", "known_error": "In our tests of r²SCAN on semiconductors and insulators without moments, the bulk modulus was typically 6% from the measured one (167 crystals), and the shear modulus 4%, mostly too high (57)."}, "notes": ["The constants are the independent ones, in Voigt's notation, with x along a and y in the plane of a and b.", "The first three moduli are a polycrystal's, as Hill's means of Reuss's and Voigt's bounds, and they give the sound speeds and the Debye temperature. The hydrostatic bulk modulus is a single crystal's, in the limit of zero pressure. The minimum conductivity is Cahill's estimate of what vibrations alone would carry in the same solid fully disordered, at high temperature, and isn't the crystal's.", "An elastically stable crystal can still have unstable vibrations.", "The remaining notes are on the crystal's structure and ground state.", "In a wide-gap oxide of Ti, V, Nb, Ta, Mo or W, the gap in r²SCAN is typically 0 to 15% below the measured edge of absorption, by our tests."], "values": {"bulk_modulus_GPa": 202, "shear_modulus_GPa": 87.1, "young_modulus_GPa": 228, "poisson_ratio": 0.31, "elastically_stable": true, "elastic_constants_GPa": {"C11": 446, "C12": 126, "C13": 155, "C22": 219, "C23": 146, "C33": 442, "C44": 75.8, "C55": 83.1, "C66": 81.3, "C15": 18.9, "C25": -33.4, "C35": 1.5, "C46": -2.6}, "density_g_per_cm3": 5.3, "hydrostatic_bulk_modulus_GPa": 186, "bulk_modulus_bounds_GPa": [186, 218], "shear_modulus_bounds_GPa": [80.8, 93.4], "universal_anisotropy_index": 0.95, "bulk_over_shear_modulus": 2.32, "young_moduli_along_x_y_z_GPa": [344, 139, 328], "linear_compressibilities_along_x_y_z_per_TPa": [0.86, 3.81, 0.7], "longitudinal_sound_speed_km_per_s": 7.75, "transverse_sound_speed_km_per_s": 4.05, "mean_sound_speed_km_per_s": 4.53, "debye_temperature_K": 615, "minimum_lattice_thermal_conductivity_W_per_m_K": 1.8}, "measured": ["Measured on ZrTiO4 (alloy, Pbcn): Young's modulus 161 GPa (impulse excitation on ceramics of several porosities).", "Measured on ZrTiO4 (columbite-type (alpha-PbO2), disordered cations, Pbcn): bulk modulus 144 GPa (ceramic, 300 K, high-pressure x-ray diffraction).", "Measured on ZrTiO4 (orthorhombic, Pbcn): density 5.15 g/cm³ (theoretical density from unit cell)."], "structure": {"cell": {"a": 4.9, "b": 5.188, "c": 5.046, "beta": 97.33}, "sites": [["Zr", "2e", 0, 0.2369, 0.25], ["Ti", "2f", 0.5, 0.6947, 0.25], ["O", "4g", 0.239, 0.0778, 0.5913], ["O", "4g", 0.256, 0.4354, 0.9944]], "relaxed_in": "r²SCAN", "starting_structure": "a calculated one from the Alexandria database"}, "ground_state": {"method": "r²SCAN", "program": "dft", "energy_above_hull_meV_per_atom": 5, "magnetic_order": "none"}, "run_times": {"this_property": ["r²SCAN relaxation in a fixed cell for the elastic constants, 9 runs (12 atoms, 144 k-points): from 5 s (2 steps) to 29 s (9 steps) on 16 vCPUs (AMD EPYC), summing to 2.7 min."]}}